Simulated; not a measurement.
{"formula": "BaTa2O6", "space_group": "P-31m", "property": "point defect", "of": {"defect": "Ti on Ta's site"}, "method": {"name": "r²SCAN supercell at one k-point, searched from several starting structures in PBEsol, relaxed in VASP, given its energies by single points in our DFT code, corrected for its size, and set against HSE06's band edges", "program": "VASP 6.6.1 for the supercells' structures, with our DFT code for their energies, our DFT code for the band edges and the permittivity, and pydefect 0.10.1 for the correction", "known_error": "Twenty-four acceptors' levels were 0.26 eV from measured ones on average, and mostly too deep; formation energies were 0.5 eV off for Schottky and Frenkel pairs, nearly all in halides, and a like calculation of neutral oxygen vacancies was 0.8 eV off. All those tests but the oxygen vacancies' had VASP's energies for the supercells, and not our DFT code's. The cells weren't relaxed again in our DFT code, which would usually change the energies only slightly. A capture's relaxation and emission peak are more sensitive to that."}, "notes": ["Charges from +1 to −2 were calculated, in a supercell of 72 atoms whose images lie 10.7 Å apart. There, at one mean-value k-point, away from Γ, VASP relaxed 13 defect structures with PBEsol, and then, with r²SCAN, the best at each charge that the defect held. A relaxation stops, often at its first step in the second functional, once it is predicted to gain under 4 meV more in the first or 8 meV in the second, and that gain is counted. One that runs out of steps may have up to 50 meV left. The size correction (after Kumagai and Oba) uses a static permittivity of 9.5 to 18.3 by axis.", "Where Ti has a partly filled d or f shell, its levels are less sure, since r²SCAN misplaces such a shell.", "The remaining notes are on the crystal's structure and ground state.", "In a wide-gap oxide of Ti, V, Nb, Ta, Mo or W, the gap in r²SCAN is typically 0 to 15% below the measured edge of absorption, by our tests."], "values": {"host_band_gap_eV": 5.93, "stable_charges": null, "transition_levels": [{"charges": "+1/-1", "above_valence_band_eV": null, "below_conduction_band_eV": null}, {"charges": "-1/-2", "above_valence_band_eV": 5.35, "below_conduction_band_eV": 0.58}], "formation_energy_with_fermi_level_at_valence_band_top_eV": {"+1": null, "0": 1.9, "-1": 2.94, "-2": 8.29}, "formation_energy_with_fermi_level_in_mid_gap_eV": -0.03, "growth_for_these_energies": {"favours_the_defect": "most", "chemical_potentials_from_elements_at_0_K_eV": {"Ti": -8.01, "Ta": -8.45}, "in_equilibrium_with": ["O₂ gas at 1000 K and 1 bar", "solid Ba₃TiTa₄O₁₅ from the Materials Project", "solid Ba₃Ti₄Ta₄O₂₁ from the Materials Project"]}, "unpaired_electrons": {"+1": null, "-1": 0, "-2": 1}, "capture_of_a_carrier": {"charge_before": 0, "captures": "electron", "zero_phonon_line_eV": 4.89, "relaxation_energy_eV": null, "mean_phonon_energy_meV": null, "huang_rhys_factor": null, "classical_barrier_to_nonradiative_capture_eV": null, "emission_peak_if_radiative_eV": null, "emission_width_at_300_K_eV": null}}, "structure": {"cell": {"a": 5.351, "c": 5.679}, "sites": [["Ba", "1a", 0, 0, 0], ["Ta", "2d", "1/3", "2/3", 0.5], ["O", "6k", 0.3953, 0, 0.303]], "relaxed_in": "r²SCAN", "starting_structure": "a calculated one from the Alexandria database"}, "ground_state": {"method": "r²SCAN", "program": "our DFT code", "energy_above_hull_meV_per_atom": 17, "magnetic_order": "none"}, "notes_on_the_results": {"notes": ["Aligned by the mean electrostatic potential, HSE06's valence-band top lies 0.71 eV below r²SCAN's, and its conduction-band bottom 0.39 eV above r²SCAN's, whose gap is 4.84 eV with the supercell's settings. These values leave out spin–orbit coupling, which narrows the ground state's gap by 0.05 eV. Unless it is said below, a deep level stays put while those edges move, so its depth changes by that edge's shift.", "The formation energies and levels are from single points in our DFT code with r²SCAN, at the same k-point, on the structures that VASP relaxed: the perfect cell's and the defect's at charges of +1, 0, −1 and −2. The elements' energies are our DFT code's too, as the chemical potentials are. The structures, the spins, the orbitals that decide which states count and the relaxation that follows a capture are VASP's. So are r²SCAN's own gap and band edges above, and the energy by which the perfect crystal traps a carrier, which therefore compares only roughly with the energies here.", "At a charge of −1, it has 6 O at 1.97 Å, where Ta had 6 O at 1.99 Å. At a charge of −2, with one unpaired electron and 84% of the atoms' spin on one Ti, it has 6 O at 2.02 to 2.08 Å, where Ta had 6 O at 1.99 Å. At a charge of +1, it has 6 O at 1.83 to 2.06 Å, where Ta had 6 O at 1.99 Å, and lies 0.4 Å off the site, and two O have formed a bond of 1.54 Å.", "At a charge of 0 the defect can capture an electron from the conduction-band bottom, which frees 4.89 eV. The energy that the atoms then give to phonons is too sensitive to the small forces that were left on the initial structure, so it isn't given, and nor is what follows from it. Any error in HSE06's gap passes into these energies. This capture is at the level (0/−1), 1.04 eV above the valence-band top and 4.89 eV below the conduction-band bottom. That isn't among the levels above, since the state at a charge of 0 misses being stable by 0.02 eV where it comes nearest. In that state, with one unpaired electron and 84% of the atoms' spin on two O, it has 6 O at 1.89 to 2.02 Å, where Ta had 6 O at 1.99 Å. Transitions within Ti's own d or f shells weren't calculated. The electron is taken from its band's edge, though by this method it first traps itself in this crystal, by 0.99 eV, which would lower the zero-phonon line by as much.", "O₂ is taken as no richer than at 1000 K and 1 bar, and all else is at 0 K. With the Fermi level less than 2.99 eV below the conduction-band bottom its energy is below zero, so it would form until it had pushed the Fermi level back.", "By this method, the last electron at a charge of −2 is bound hardly more deeply, if at all, than one that traps itself in the perfect crystal, which gains 0.99 eV with its self-interaction avoided. So it may belong or pass to the host, and that charge may not be stable. This Ti has no valence electron left to give once the defect's charge is −1, so at +1 the further holes are on the host's atoms. Only the nearest neighbours are listed, so longer bonds may be left out. In such a compound of Ta, HSE06's gap may be too wide as well as too narrow, and the levels' depths err with it. The edges' error also passes into the formation energies of charged states, and of those with a shallow or localised carrier.", "With two or more holes, this defect may have a lower structure than the search found, since two O atoms can then bond, and not every pair was tried. So the values that this is likeliest to change aren't given, and the others are for the structures that were found.", "The remaining notes are on the crystal's structure and ground state.", "The crystal lies 17 meV per atom above another structure of this formula, one built by analogy with a form of BaNb₂O₆, in space group Pbam."]}, "run_times": {"this_property": ["Our DFT code, r²SCAN single point (9 atoms, 81 k-points): 4 s on 4 vCPUs (AMD EPYC 9R45).", "Our DFT code, HSE06 single point with band energies (9 atoms, 4×4×4 k-mesh, bands at 5 k-points): 67 s on 16 vCPUs (Intel Xeon).", "Our DFT code, r²SCAN single point with band energies (9 atoms, 180 k-points, bands at 4 k-points): 8 s on 4 vCPUs (Intel Xeon 6975P-C).", "Our DFT code, r²SCAN DFPT Γ-point phonons, permittivity and Born charges with their ground state (9 atoms, 81 k-points, further k-points of its own for the field's response): 13 s on 16 vCPUs (AMD EPYC).", "pydefect, finite-size charge corrections, 15 runs: 2 to 5 s each on 4 vCPUs, summing to 44 s.", "Our DFT code, r²SCAN single point, 5 runs (72 atoms, 1 k-point): from 46 s to 2.5 min (spin-polarised, charged cell) on 4 vCPUs (Intel Xeon), summing to 7.1 min.", "Its runs, timed or not, include those on the perfect crystal, and any on an element, but not those behind its hull of competing phases."]}}